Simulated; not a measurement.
{"formula": "Ce2VCdAs2O2", "space_group": "P-4m2", "property": "relaxed structure and formation energy", "method": {"name": "r²SCAN", "program": "dft", "known_error": "On magnetic metals in our tests, it missed measured formation enthalpies by 0.08 eV per atom and volumes by 2% on average. Its competing phases and elements may have used any of our builds. Put on one zero, their energies agreed within 0.13 meV per atom in nine of ten, but about one magnetic run in fifty ended in another state."}, "notes": ["A learned potential took the relaxation's first steps, and DFT finished it. No distortion of lower symmetry was looked for, except any that an order of spins or orbitals brings, so the crystal may be unstable against one.", "The hull is built from a list of measured and predicted phases of these elements, in the same method. Most of those were relaxed by a learned potential and then loosely by DFT, which in a few left the potential's cell as it was.", "In our tests the cohesive energies of 22 transition metals missed by 0.4 eV per atom on average, and a compound carries its elements' errors in proportion.", "The states at the Fermi level are averaged over about 0.1 eV.", "A label such as O1 counts that element's sites, in the structure's order.", "Our list of phases has no other structure of this formula, so none was compared.", "r²SCAN leaves the 4f electron of trivalent Ce at the Fermi level, which can make an insulator a metal. A partly filled 4f shell has several states in r²SCAN, and a calculation can end in one that is up to 0.1 eV per atom above the lowest.", "r²SCAN can give a metal moments that are too large, or that the real one lacks, and can choose the wrong order.", "The moment on Ce is the spin alone, without the orbital moment, which opposes the spin and is usually larger."], "caution": "Some of these results are doubtful; see the notes after them.", "values": {"formation_energy_eV_per_atom": -1.963, "energy_above_hull_meV_per_atom": 65, "cohesive_energy_eV_per_atom": 5.1, "band_gap_eV": 0.0, "states_at_fermi_level_per_eV_per_atom": 0.47, "unenhanced_sommerfeld_coefficient_mJ_per_K2_per_mol_of_atoms": 1.11, "density_g_per_cm3": 6.75, "volume_Å3_per_atom": 19.23, "magnetic_order": "ferromagnetic", "kind_of_order_is_decided_in_this_method": false, "net_moment_μB_per_formula_unit": 5.0, "dimensions_of_bonding": 3, "is_polar": null, "nearest_neighbours_Å": {"Ce–O": 2.37, "Cd–As": 2.66, "V–As": 2.66}, "neighbours": {"Ce": "4 O at 2.37 Å and 4 As at 3.36 Å [1 more As at 4.03 Å]", "V": "4 As at 2.66 Å and 4 Cd at 2.91 Å [VAs₄ tetrahedron, angles 101 to 114°]", "Cd": "4 As at 2.66 Å and 4 V at 2.91 Å [CdAs₄ tetrahedron, angles 101 to 114°]", "As": "2 V at 2.66 Å, 2 Cd at 2.66 Å and 4 Ce at 3.36 Å", "O1": "4 Ce at 2.37 Å", "O2": "4 Ce at 2.37 Å"}, "shortest_distances_of_other_pairs_Å": {"Ce–Ce": 3.73, "Ce–V": 3.95, "Ce–Cd": 3.95}, "lowest_mixture_of_other_formulas": [{"formula": "Ce7O12", "space_group": "R-3", "share_of_atoms": 0.339, "formation_energy_eV_per_atom": -3.749, "structure_is_from": "the Materials Project"}, {"formula": "VAs", "space_group": "Cmcm", "share_of_atoms": 0.25, "formation_energy_eV_per_atom": -0.658, "structure_is_from": "the Materials Project"}, {"formula": "CeAs", "space_group": "Fm-3m", "share_of_atoms": 0.179, "formation_energy_eV_per_atom": -1.752, "structure_is_from": "the Materials Project"}, {"formula": "CeCdAsO", "space_group": "P4/nmm", "share_of_atoms": 0.143, "formation_energy_eV_per_atom": -1.951, "structure_is_from": "the Materials Project"}, {"formula": "Cd", "share_of_atoms": 0.089}], "energy_above_that_mixture_meV_per_atom": 65}, "structure": {"cell": {"a": 4.112, "c": 9.098}, "sites": [["Ce", "2g", 0, 0.5, 0.3712], ["V", "1a", 0, 0, 0], ["Cd", "1b", 0.5, 0.5, 0], ["As", "2g", 0, 0.5, 0.8147], ["O", "1c", 0.5, 0.5, 0.5], ["O", "1d", 0, 0, 0.5]], "relaxed_in": "r²SCAN", "before_relaxation": {"source": "a calculated one from the Open Quantum Materials Database", "space_group": "P-4m2", "cell": {"a": 4.21, "c": 9.137}, "sites": [["Ce", "2g", 0, 0.5, 0.3723], ["V", "1a", 0, 0, 0], ["Cd", "1b", 0.5, 0.5, 0], ["As", "2g", 0, 0.5, 0.8163], ["O", "1c", 0.5, 0.5, 0.5], ["O", "1d", 0, 0, 0.5]]}}, "notes_on_the_results": {"notes": ["Through its 4 As and 4 O, Ce shares faces with 4 Ce, edges with 4 Ce, 2 V and 2 Cd, and corners with 4 Ce, 4 V and 4 Cd. Through its 4 As, V shares edges with 4 Ce and 4 Cd, and corners with 8 Ce and 4 V (V–As–V 101°). Through its 4 As, Cd shares edges with 4 Ce and 4 V, and corners with 8 Ce and 4 Cd (Cd–As–Cd 101°).", "The formation energy is relative to fcc Ce, bcc V, hcp Cd, black As (not its usual form) and O₂ molecules.", "The magnetic order is undecided, since the lowest states are too close to rank with confidence.", "In its magnetic order, a distortion strains the crystal by up to 0.2% and shifts atoms by up to 0.03 Å, which is averaged out in the structure that is given. Before that averaging, Ce has 4 O (2 at 2.35, 1 at 2.38 and 1 at 2.39 Å).", "The search for the ground state has two passes, and its times and messages cover both. That descent is used where it ends clearly lower. The competing phases had no such descent, so a magnetic one may have a lower state too, which would raise the crystal against it.", "The filling of the orbitals can lower the symmetry, and so split sites and k-points that would be equivalent. The space group, polarity and names of k-points here are those of the structure with any slight distortion averaged out. To within 0.01 Å, the relaxed atoms themselves have the space group C2."]}, "run_times": {"relaxation_and_ground_state": ["The learned potential PET-OMat, first guess at the structure, which DFT may not use (8 atoms): 9 s on 4 vCPUs (AMD EPYC).", "r²SCAN single point, 10 runs (spin-polarised): from 94 s (8 atoms, 64 k-points) to 23 min (16 atoms, 196 k-points, light settings) on 4 vCPUs (Intel Xeon), summing to 52 min.", "r²SCAN single point, 5 runs (16 atoms, spin-polarised): from 84 s (196 k-points, light settings) to 2.6 min (288 k-points) on 16 vCPUs, summing to 9.8 min.", "r²SCAN relaxation (8 atoms, 294 k-points, spin-polarised, 7 steps): 1.8 min on 16 vCPUs (Intel Xeon).", "r²SCAN relaxation, 3 runs (8 atoms, spin-polarised): from 14 min (294 k-points, 7 steps) to 51 min (588 k-points, 6 steps) on 4 vCPUs (Intel Xeon), summing to 97 min.", "r²SCAN single point (8 atoms, 294 k-points, light settings): 13 s on 4 vCPUs (Intel Xeon).", "r²SCAN single point (16 atoms, 150 k-points, spin-polarised, light settings): 45 s on 16 vCPUs (Intel Xeon).", "r²SCAN search for the lowest filling of the orbitals, 3 runs (spin-polarised): from 2.5 min (8 atoms, 64 k-points) to 16 min (16 atoms, 196 k-points, light settings) on 4 vCPUs (Intel Xeon), summing to 24 min.", "r²SCAN relaxation, 3 runs (spin-polarised): from 5.6 min (16 atoms, 128 k-points, 6 steps) to 9.3 min (8 atoms, 294 k-points, 7 steps) on 4 vCPUs (Intel Xeon), summing to 22 min.", "r²SCAN relaxation, 4 runs (spin-polarised): from 89 s (16 atoms, 288 k-points, 2 steps) to 5.1 min (8 atoms, 576 k-points, 5 steps) on 16 vCPUs (Intel Xeon), summing to 11 min.", "r²SCAN single point, 14 runs (light settings): from 33 s (8 atoms, 300 k-points) to 20 min (16 atoms, 192 k-points, spin-polarised) on 4 vCPUs (Intel Xeon), summing to 62 min.", "r²SCAN single point with band energies, 4 runs (8 atoms, 576 k-points, spin-polarised): from 3.0 min (bands at 12 k-points) to 5.4 min (bands at 365 k-points) on 4 vCPUs (Intel Xeon), summing to 17 min.", "Together these used 25 vCPU-hours."]}}